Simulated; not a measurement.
{"formula": "TbAl3Cl12", "space_group": "P3_112", "property": "effective masses", "method": {"name": "r²SCAN+rVV10 without spin–orbit coupling or phonons, as the bare bands' conductivity masses, averaged over each edge's carriers at 300 K", "program": "Our DFT code and BoltzTraP2 26.3.1"}, "notes": ["A carrier's mass is the harmonic mean over directions.", "The distance to the next band is the least at one k-point, among the states within 0.1 eV of the edge.", "A density-of-states mass gives the effective density of states at 300 K, and can lie under the conductivity mass where a band isn't parabolic.", "Real 4f levels, which are left out, can lie within the gap, and then take the place of a band edge.", "Values are capped at 50 mₑ. A heavier mass is only rough, and the interpolation's noise can make it far too light.", "The remaining notes are on the crystal's structure and ground state.", "Tb is calculated as trivalent, with its 4f electrons held in the core, so their moment and levels are left out. Its PAW file is pslibrary's, regenerated with an added f projector that was set by agreement with VASP.", "The gap in r²SCAN+rVV10 is usually too narrow, but the 4f levels that are left out, above all Pr's and Tb's, can really lie inside a wide gap, and make the real one narrower still."], "caution": "Some of these results are doubtful; see the notes after them.", "values": {"electron_mass_mₑ": "over 50", "electron_masses_by_direction_mₑ": {"in the ab plane": "over 50", "along c": 36}, "electron_density_of_states_mass_mₑ": 13, "effective_density_of_conduction_states_at_300_K_per_cm3": 1.1e+21, "conduction_bottom_at": "Γ", "distance_to_the_next_conduction_band_eV": 0.0, "hole_mass_mₑ": 43, "hole_masses_by_direction_mₑ": {"in the ab plane": 33, "along c": "over 50"}, "hole_density_of_states_mass_mₑ": 14, "effective_density_of_valence_states_at_300_K_per_cm3": 1.4e+21, "valence_top_at": "Γ", "distance_to_the_next_valence_band_eV": 0.0}, "structure": {"cell": {"a": 10.34, "c": 15.33}, "sites": [["Tb", "3a", 0.1691, 0.8309, "1/3"], ["Al", "3b", 0.9281, 0.0719, "5/6"], ["Al", "6c", 0.0299, 0.4423, 0.2654], ["Cl", "6c", 0.0097, 0.1754, 0.5145], ["Cl", "6c", 0.0207, 0.4787, 0.6087], ["Cl", "6c", 0.1577, 0.3384, 0.2845], ["Cl", "6c", 0.1611, 0.504, 0.8044], ["Cl", "6c", 0.2805, 0.1306, 0.3852], ["Cl", "6c", 0.5006, 0.1814, 0.8755]], "relaxed_in": "r²SCAN+rVV10", "starting_structure": "a calculated one from the Materials Project"}, "ground_state": {"method": "r²SCAN+rVV10", "program": "our DFT code", "energy_above_hull_meV_per_atom": 39, "magnetic_order_without_4f_moments": "none"}, "notes_on_the_results": {"notes": ["Electrons, whose edge lies at Γ: 140 mₑ in the ab plane and 35.9 along c, with a harmonic mean of 72. Their density-of-states mass, with all bands and valleys, is 12.7 mₑ. At the edge's own wavevector, the next band lies 0.05 eV higher. Among the states within 0.1 eV of the edge, that vertical distance falls to zero.", "Holes, whose edge lies at Γ: 32.8 mₑ in the ab plane and 120 along c, with a harmonic mean of 43.2. Their density-of-states mass, with all bands and valleys, is 14.3 mₑ. At the edge's own wavevector, the next band lies 0.03 eV lower. Among the states within 0.1 eV of the edge, that vertical distance falls to zero.", "A check of the slopes at some points suggests that the interpolation makes the electrons about 13% too heavy."], "on_the_method": {"known_error": "We have no test on bands as narrow as its electrons' and holes', whose masses depend strongly on the functional, and whose real carriers often hop as small polarons."}}, "run_times": {"this_property": ["Our DFT code, r²SCAN+rVV10 single point with band energies, 4 runs (48 atoms, 12 k-points): from 23 s (bands at 9 k-points) to 4.6 min (bands at 320 k-points) on 16 vCPUs (AMD EPYC), summing to 9.6 min.", "BoltzTraP2, band interpolation and Boltzmann transport (48 atoms, 18 bands, 22 irreducible k-points): 3 s on 4 vCPUs (AMD EPYC).", "Together these used 2.6 vCPU-hours."]}}